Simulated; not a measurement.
{"formula": "La3Sc2Zn3", "space_group": "Immm", "property": "magnetic moments under pressure", "method": {"name": "r²SCAN, from cells of slightly less and more volume with the shape and atoms relaxed, at 0 K", "program": "dft", "known_error": "In our tests of r²SCAN on three strongly magnetic metals, the net moment's fall with pressure was within 12% of the measured one in two of them, but three times too small in YFe₂, and in 29 crystals whose d ln m/d ln V was 1 or more, another meta-GGA found no magnetic order in half, and typically differed by a factor of two in the rest."}, "caution": "The crystal's structure or ground state is in some doubt; see the notes after the results.", "structure": {"cell": {"a": 3.612, "b": 5.338, "c": 21.46}, "sites": [["La", "2a", 0, 0, 0], ["La", "4j", 0.5, 0, 0.3777], ["Sc", "4i", 0, 0, 0.2343], ["Zn", "2c", 0.5, 0.5, 0], ["Zn", "4j", 0.5, 0, 0.1339]], "relaxed_in": "r²SCAN", "starting_structure": "a calculated one from the Alexandria database"}, "values": {"log_moment_slope_with_log_volume": 0.98, "hydrostatic_bulk_modulus_GPa": 48.7}, "ground_state": {"method": "r²SCAN", "program": "dft", "energy_above_hull_meV_per_atom": 67, "magnetic_order": "antiferromagnetic", "kind_of_order_is_decided_in_this_method": false}, "notes_on_the_results": {"notes": ["With 2% less and more volume (steps of 0.02 in ln V), and the shape and atoms relaxed, in the same magnetic order, the pressure changes by +1.01 and −0.94 GPa, which is a bulk modulus of 48.7 GPa. Each 1% of volume changes a by 0.36%, b by 0.28% and c by 0.36%.", "The integral of the spin density's size, which is 0.17 μB per atom, changes by −2.02% when squeezed and by +1.89% when stretched, so d ln m/d ln V is 0.98.", "The remaining notes are on the crystal's structure and ground state.", "The magnetic order is undecided, since the lowest states are too close to rank with confidence. DFT often gives a metal weak moments that the real one lacks, so this one's may not be real."]}, "run_times": {"this_property": ["r²SCAN relaxation in a fixed cell, 7 runs (16 atoms, 225 k-points, spin-polarised): from 90 s (1 step) to 3.9 min (5 steps) on 16 vCPUs, summing to 18 min."]}}